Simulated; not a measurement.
{"formula": "YbHfP2", "space_group": "R-3m", "property": "relaxed structure and formation energy", "method": {"name": "r²SCAN", "program": "our DFT code", "known_error": "On compounds other than oxides and halides in our tests, it missed measured formation enthalpies by 0.06 eV per atom and volumes by 1.6% on average. Its competing phases and elements may have used any of our builds. Put on one zero, their energies agreed within 0.13 meV per atom in nine of ten, but about one magnetic run in fifty ended in another state."}, "notes": ["A learned potential took the relaxation's first steps, and DFT finished it. No distortion of lower symmetry was looked for, except any that an order of spins or orbitals brings, so the crystal may be unstable against one.", "The hull is built from a list of measured and predicted phases of these elements, in the same method. Most of those were relaxed by a learned potential and then loosely by DFT, which in a few left the potential's cell as it was.", "In our tests the cohesive energies of 22 transition metals missed by 0.4 eV per atom on average, and a compound carries its elements' errors in proportion.", "The states at the Fermi level are averaged over about 0.1 eV.", "The formation energy is relative to fcc Yb, hcp Hf and black P (measured enthalpies usually start from red P or else from white P, which lies higher).", "Our list of phases has no other structure of this formula, so none was compared.", "r²SCAN binds trivalent Yb too weakly, by about 0.6 eV for each Yb atom beyond its usual error, and divalent YbCl₂ by 0.4, in our tests against measurement. It also puts Yb's filled 4f levels too high, which narrows the gap of a compound of divalent Yb or closes it."], "structure": {"cell": {"a": 3.799, "c": 19.006}, "sites": [["Yb", "3a", 0, 0, 0], ["Hf", "3b", 0, 0, 0.5], ["P", "6c", 0, 0, 0.2443]], "relaxed_in": "r²SCAN", "before_relaxation": {"source": "a guess, made by putting other elements into another crystal's structure, and relaxing or resizing it with learned potentials", "space_group": "R-3m", "cell": {"a": 3.761, "c": 19.149}, "sites": [["Yb", "3a", 0, 0, 0], ["Hf", "3b", 0, 0, 0.5], ["P", "6c", 0, 0, 0.2444]]}}, "values": {"formation_energy_eV_per_atom": -1.597, "energy_above_hull_meV_per_atom": 0, "cohesive_energy_eV_per_atom": 5.39, "band_gap_eV": 0.0, "states_at_fermi_level_per_eV_per_atom": 0.39, "unenhanced_sommerfeld_coefficient_mJ_per_K2_per_mol_of_atoms": 0.92, "density_g_per_cm3": 8.67, "volume_Å3_per_atom": 19.8, "magnetic_order": "none", "formation_energy_with_spin_orbit_eV_per_atom": -1.61, "band_gap_with_spin_orbit_eV": 0.0, "states_at_fermi_level_with_spin_orbit_per_eV_per_atom": null, "dimensions_of_bonding": 3, "is_polar": false, "nearest_neighbours_Å": {"Hf–P": 2.64, "Yb–P": 2.77}, "neighbours": {"Yb": "6 P at 2.77 Å [YbP₆ octahedron, angles 87 to 93°]", "Hf": "6 P at 2.64 Å and 6 Hf at 3.80 Å [HfP₆ octahedron]", "P": "3 Hf at 2.64 Å and 3 Yb at 2.77 Å"}, "shortest_distances_of_other_pairs_Å": {"Yb–Yb": 3.8, "Yb–Hf": 3.85}, "lowest_mixture_of_other_formulas": [{"formula": "Yb5HfP6", "space_group": "C2/m", "share_of_atoms": 0.6, "formation_energy_eV_per_atom": -1.533, "structure_is_by_analogy": true}, {"formula": "HfP", "space_group": "P6_3/mmc", "share_of_atoms": 0.4, "formation_energy_eV_per_atom": -1.437, "structure_is_from": "the Materials Project"}], "energy_above_that_mixture_meV_per_atom": -103}, "notes_on_the_results": {"notes": ["The values with spin–orbit coupling rest on a further run, with no atom moved. All the others leave it out. In our tests on six compounds, our DFT code and VASP differed by 0.01 eV per atom on average in the coupling's effect on the formation energy. The states vary steeply with energy near the Fermi level, so their average can be far from the density at that level itself.", "Through its 6 P, Yb shares edges with 6 Yb and 6 Hf, and corners with 6 Hf. Through its 6 P, Hf shares edges with 6 Yb and 6 Hf, and corners with 6 Yb.", "The relaxed crystal is itself among the listed phases, one built by analogy with a form of CaHfP₂.", "No lower state came from starting with parallel or opposed spins. The first, coarse run had moments, which died in the relaxation."]}, "run_times": {"relaxation_and_ground_state": ["The learned potential PET-MAD, first guess at the structure, which DFT may not use (4 atoms): 22 s on 4 vCPUs (Intel Xeon).", "Our DFT code, r²SCAN single point, 6 runs: from 6 s (4 atoms, 500 k-points, light settings) to 24 s (8 atoms, 256 k-points, spin-polarised, light settings) on 4 vCPUs (Intel Xeon), summing to 73 s.", "Our DFT code, r²SCAN single point, 2 runs (8 atoms, spin-polarised, light settings): 10 s (250 k-points) and 11 s (256 k-points) on 16 vCPUs (Intel Xeon).", "Our DFT code, r²SCAN relaxation, 2 runs (4 atoms, 500 k-points, spin-polarised, 6 steps): 22 to 26 s each on 4 vCPUs (Intel Xeon).", "Our DFT code, r²SCAN relaxation (4 atoms, 2,916 k-points, 4 steps): 22 s on 16 vCPUs (Intel Xeon).", "Our DFT code, r²SCAN single point (4 atoms, 500 k-points, spin-polarised, light settings): 47 s on 4 vCPUs (Intel Xeon).", "Our DFT code, r²SCAN single point with band energies (4 atoms, 578 k-points, bands at 300 k-points): 23 s on 4 vCPUs (Intel Xeon).", "Our DFT code, r²SCAN single point with density of states (4 atoms, 2,025 k-points): 21 s on 4 vCPUs (Intel Xeon).", "Our DFT code, r²SCAN+SOC single point with density of states (4 atoms, 2,025 k-points): 19 s on 16 vCPUs (Intel Xeon).", "Together these used 32 vCPU-minutes."]}}